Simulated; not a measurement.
{"formula": "K2MgCrF6", "space_group": "I4/mmm", "property": "refractive index and optical absorption", "method": {"name": "r²SCAN+U by independent particles, moved to HSE06's gap, without excitons, local fields, phonons or spin–orbit coupling", "program": "dft", "known_error": "We have no test on magnets, and in our tests on 54 other crystals with direct gaps over 1.2 eV, it missed the refractive index measured below the gap by 3% on average."}, "notes": ["In a magnet one shift for all transitions is crude, and those within an ion's own shell, which colour many such crystals, are missing.", "The onsets share the error of HSE06's gap. In our tests on 44 magnetic insulators of 3d metals, HSE06 missed the measured gap, mostly an edge of absorption, by 0.7 eV on average, and was usually too wide.", "Coordinates of k are in the reciprocal axes of the conventional cell.", "The remaining notes are on the crystal's structure and ground state.", "In our tests on five chlorides and bromides, the gap in r²SCAN with a U was up to 1.5 eV too narrow. We have tested no fluoride, whose gap may be several eV too narrow.", "r²SCAN+U can choose the wrong magnetic order, or give one to a crystal that really has none."], "caution": "The crystal's structure or ground state is in some doubt; see the notes after the results.", "structure": {"cell": {"a": 5.625, "c": 8.617}, "sites": [["K", "4d", 0, 0.5, 0.25], ["Mg", "2a", 0, 0, 0], ["Cr", "2b", 0, 0, 0.5], ["F", "4e", 0, 0, 0.2271], ["F", "8h", 0.2501, 0.2501, 0]], "relaxed_in": "r²SCAN+U (U = 1 eV on Cr)", "starting_structure": "a calculated one from the Alexandria database"}, "values": {"refractive_index_at_long_wavelengths": 1.43, "electronic_permittivity": 2.06, "refractive_index_at_589_nm": 1.44, "birefringence_at_long_wavelengths": 0.0, "birefringence_at_589_nm": 0.001, "abbe_number": 96, "onset_of_direct_absorption_at_1_per_μm_eV": 4.29, "onset_above_band_gap_eV": 0.03, "onset_of_direct_absorption_at_10_per_μm_eV": 9.42, "direct_absorption_at_589_nm_per_μm": 0, "efficiency_of_an_ideal_solar_cell_0.5_μm_thick_by_direct_absorption_percent": 0.0}, "ground_state": {"method": "r²SCAN+U", "program": "dft", "energy_above_hull_meV_per_atom": 34, "magnetic_order": "ferromagnetic", "kind_of_order_is_decided_in_this_method": false}, "notes_on_the_results": {"notes": ["Every transition is moved up by 2.03 eV, which makes the least direct gap 4.27 eV, as in HSE06. That is also its band gap, to within 0.02 eV.", "The transition across r²SCAN+U's least direct gap, at the zone-boundary point k = (0.5, 0.5, 0.5), is weak: its Kane energy 2|p|²/m is 0.05 eV, as a mean over polarisations (0.00 across c and 0.14 along c). No transition at that point up to 3.0 eV higher has a mean Kane energy of 1 eV.", "Some polarisation reaches 1 per μm at 4.27 eV, and at 4.45 eV all of them do, a spread of 0.18 eV. By axis, it is first reached at 4.45 eV across c and 4.27 eV along c.", "Up to 11 eV, the mean ε₂, smoothed by 0.1 eV, has a peak of 0.35 at 9.5 eV.", "The remaining notes are on the crystal's structure and ground state.", "The lowest calculated mixture of competing phases rests on the fitted energy of Cr, with which that metal's compounds are usually off by 0.1 eV for each of its atoms, and seldom by over 0.3. Alloys and other metal-rich compounds of Cr are left out in r²SCAN+U, and one of them might lower the mixture.", "The magnetic order is undecided, since the lowest states are too close to rank with confidence.", "The gap depends on the order: in r²SCAN+U and on the same k-points, another state, with opposed spins and no net moment, has a gap that is 0.16 eV wider."]}, "run_times": {"this_property": ["HSE06 single point with band energies (10 atoms, 75 k-points, bands at 5 k-points, spin-polarised): 24 s on 16 vCPUs (Intel Xeon).", "r²SCAN+U single point with independent-particle optics (10 atoms, 432 k-points, 80 bands, k·p interpolation between the k-points, spin-polarised): 87 s on 4 vCPUs (Intel Xeon).", "r²SCAN+U single point with independent-particle optics (10 atoms, 432 k-points, 1 k-point for the optics, 20 empty bands, spin-polarised): 59 s on 4 vCPUs (Intel Xeon).", "Together these used 16 vCPU-minutes."]}}